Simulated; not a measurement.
{"step": "IrCl(CO)3* → IrCl(CO)2* + CO*", "covered_by": "Zn*, 16 in the cell, or 15.5 a nm²", "face": "Ir(111)", "about": "Part of a network of reactions for the thermal atomic layer deposition of Ir on itself. The slab was cut from the crystal at rev-vdW-DF2's lattice (a = 3.859 Å), and is 11.1 Å thick, with its lowest 67% of atoms held. In rev-vdW-DF2's tests of this slab with Cl, CO and an adatom, a finer k-mesh than the energies' moved an energy of adsorption by up to 0.02 eV (1.0%), a wider cell (where the site was the same) by 0.05 eV (2.3%), and more held layers by 0.06 eV (2.9%), where the percentages are of those energies' mean size.", "method": "Plane-wave PAW DFT in our DFT code. rev-vdW-DF2 made the structures and vibrations, from starts that learned potentials proposed, and r²SCAN+rVV10, optB88-vdW and RPBE are single points on those structures. optB88-vdW is close kin to rev-vdW-DF2, so their agreement shows little. RPBE has no dispersion, so it binds large fragments too weakly, to the slab and to each other. A star marks what is adsorbed. Energies are electronic, with no zero-point energy unless they say so. PET-MAD ran with D3 dispersion. The slab is Ir96, with its lowest 64 atoms held, in a cell of 1.03 nm² by 32.5 Å, with a dipole correction. Its k-mesh is 2×2 shifted for structures and 3×3 shifted for energies, which are extrapolated from a Gaussian smearing of 0.2 eV. Each energy had a search for lower electronic states. rev-vdW-DF2's also tested for a magnet, and the other methods have spin only where it found one. In a bond or a structure the slab's atoms are marked (s) and the layer's (l), and z is from the slab's highest atom under the layer alone. Atoms count as bonded within 1.22 times the sum of their covalent radii plus 0.1 Å, and hollows of different stacking aren't told apart. Wavenumbers are with the slab held still, so by the reduced mass the stretch of a bond to one of its atoms is too low, by up to about half where that atom is much the lighter. The layer is held still too, so the stretch of a heavy atom's bond to one of its light atoms can be several times too low. The layer serves as the surface. Its atoms stay near their places in the lowest arrangement found in which all touch the slab, and none of the slab's moves by over about 1.8 Å. Each energy is taken against that layer alone. Whatever the equation names is added to the whole layer. Whether such a layer would form, or last at a process's temperature, isn't tested here. Each reactant and product is at its lowest found, in a cell of its own with the whole layer. But IrCl(CO)3* was sought by landing the free molecule, so a lower form may lie behind a barrier. A path may pass through such a form, and the values still count from the given one.", "the_layer_alone_in_rev-vdW-DF2": {"copies_by_their_bonds": {"Zn to 3 Ir": 16}, "contacts_of_bonding_length_between_copies": {"Zn–Zn": 48}}, "search": "The learned potential PET-MAD began 36 scans and 80 guesses with the bonds half made, and refined the lowest. DFT tried 4 of its lowest paths, and a lower one may exist. Moves between sites are taken to be faster than the step.", "known_errors": ["Against 15 barriers of small molecules on Ru, Rh, Ir and NiAl, derived from measurements (three are those of functionals that match molecular beams, one of them RPBE), the mean absolute error was 0.41 eV (46% of the mean size) in rev-vdW-DF2, 0.50 (55%) in r²SCAN+rVV10, 0.35 (39%) in optB88-vdW and 0.16 (18%) in RPBE. On average rev-vdW-DF2 put the 7 from the gas 0.56 eV (77%) too low, the 5 splittings on the surface 0.29 eV (31%) too low and the 3 recombinations 0.28 eV (22%) too high. In rev-vdW-DF2, 29 differences between them of over 0.2 eV (0.87 on average) were 58% off, and 86% had the right sign. So rev-vdW-DF2 missed our pass mark (0.2 eV and 25%, with differences under 50% off and 85% right in sign). RPBE met it. Trends between faces are barely tested. No measured case had a halogen, a precursor or a large ligand, or was on Mo or a silicide.", "In all 26 whole reactions that were checked against tabulated enthalpies (of metal halides, carbonyls and RuO₄), all four methods put the way from the gaseous precursor to the film too far uphill, by a mean 1.6 to 1.9 eV a molecule (47% to 57% of the mean size). Their spread doesn't show this error, and how it's shared among the steps is unknown.", "That check is of clean faces. Among spectators only two values were checked, water's binding among O on Ru and CO's barrier to burning among O on Rh (with 0.44 of a layer, against the measured 0.5), and the mean absolute error was 0.18 eV (20% of the mean size) in rev-vdW-DF2, 0.33 (37%) in r²SCAN+rVV10, 0.18 (21%) in optB88-vdW and 0.27 (30%) in RPBE. These are too few for a pass.", "A lower arrangement may exist. A fragment that is no step's reactant has seldom had such a start.", "Of 161 random states and tops on covered faces, a search twice as long from another seed found one lower by over 0.1 eV for 29 (18%), by 1.12 eV at most, and only a higher one for 25. It found one for 1 of the 2 that had none.", "In 14 random cases with no spin in the narrower cells, VASP's r²SCAN+rVV10 gave the saddles' heights over their two ends within 0.008 eV of this program's on average (1.0% of their mean size), and 0.04 eV at worst."], "outcome": "On the lowest proposed path DFT couldn't converge this step's saddle, so the barrier is only an estimate, which may be too high or too low. The top is no stationary point: DFT relaxed it with its reacting coordinates held where PET-MAD's path was highest, and with springs on any other bond within the adsorbate that was about to part. Its distances from the slab were held too, as a first relaxation slid away from that point or was otherwise unsound. ", "top_above_the_reactants_eV": {"clean": {"rev-vdW-DF2": 0.02, "r²SCAN+rVV10": 0.02, "optB88-vdW": 0.03, "RPBE": 0.02}}, "top_above_the_free_molecule_eV": {"clean": {"rev-vdW-DF2": -3.31, "r²SCAN+rVV10": -3.93, "optB88-vdW": -3.21, "RPBE": -1.54}}, "in_rev-vdW-DF2": {"apart": {"IrCl(CO)3*": "Ir to 2 Zn; Cl to 1 Zn"}, "at_the_top": {"bonds_to_the_slab_Å": {"Cl8–Zn(l)": [2.57, 2.62]}, "own_bonds_Å": {"Ir1–C2": 1.93, "C2–O3": 1.15, "Ir1–C4": 1.95, "C4–O5": 1.15, "Ir1–C6": 1.86, "C6–O7": 1.15, "Ir1–Cl8": 2.39}, "bader_charge_e": -0.27, "bader_charges_e": {"Ir1": 0.62, "C2": 0.98, "O3": -1.07, "C4": 0.96, "O5": -1.09, "C6": 0.98, "O7": -1.09, "Cl8": -0.55}, "work_function_eV": {"the_layer_alone": 4.69, "with_it": 4.31}, "wavenumbers_cm-1": "9i 10 14 23 36 50 57 89 97 103 129 269 346 366 376 389 475 494 504 530 549 1996 2017 2067"}}, "notes": ["IrCl(CO)3* is bound differently on the clean face (Ir to 3 Ir; C to 1 Ir (×2); Cl to 1 Ir), so the two faces' values are of unlike states.", "IrCl(CO)3* is taken as it lands from the gas, with no full bond from its Ir to the slab. A form with one may be much lower, and may be the one in which it lands on another face.", "Past the top further bonds part, to give Ir(CO)2* + CO* + Cl*, so the path doesn't end at the equation's products.", "The two faces' tops are bound in unlike ways, so their difference includes a change of path."], "doubts": ["Some of these results are doubtful; see the notes after them."], "notes_on_the_results": {"doubts": ["On PET-MAD 79 of 112 starts of IrCl(CO)3* broke up, so it may split as it lands. Its state is only the lowest that stayed whole.", "On PET-MAD 22 of 64 starts of IrCl(CO)3* on the clean face broke up, so it may split as it lands. Its state is only the lowest that stayed whole."]}, "run_times": ["a search for a fragment's layers with the learned potential PET-MAD (118 atoms): 1,803 s on 16 vCPUs (AMD EPYC).", "anneals by molecular dynamics, and relaxations with a learned potential, and not DFT (112 atoms): 116 s on one shared H100.", "relaxations with a learned potential, and not DFT (112 atoms): 1 s on one shared H100.", "rev-vdW-DF2 relaxation of a slab in our DFT code, 2 runs (112 atoms): 71 to 82 s each on 16 vCPUs (AMD EPYC).", "rev-vdW-DF2 single point on a slab in our DFT code, with a search for lower electronic states, 4 runs (112 to 120 atoms): 99 to 1,242 s each on 16 vCPUs (AMD EPYC, Intel Xeon).", "a search for a fragment's poses with the learned potential PET-MAD (120 atoms): 1,700 s on 16 vCPUs (Intel Xeon).", "a search for a step's saddles with the learned potential PET-MAD (120 atoms): 6,181 s on 16 vCPUs (Intel Xeon).", "rev-vdW-DF2 search for a saddle and its ends in our DFT code, with the learned potential PET-MAD choosing the steps (120 atoms): 5,911 s on 16 vCPUs (AMD EPYC).", "r²SCAN+rVV10 single point on a slab in our DFT code, with a search for lower electronic states, 2 runs (112 to 120 atoms): 733 to 1,151 s each on 16 vCPUs (Intel Xeon).", "optB88-vdW single point on a slab in our DFT code, with a search for lower electronic states, 2 runs (112 to 120 atoms): 112 to 145 s each on 16 vCPUs (AMD EPYC, Intel Xeon).", "RPBE single point on a slab in our DFT code, with a search for lower electronic states, 2 runs (112 to 120 atoms): 72 to 98 s each on 16 vCPUs (AMD EPYC, Intel Xeon).", "rev-vdW-DF2 relaxation of a held top in our DFT code, with the learned potential PET-MAD choosing the steps (120 atoms): 264 s on 16 vCPUs (Intel Xeon).", "rev-vdW-DF2 force constants of an adsorbate by finite differences in our DFT code, 2 runs (120 atoms): 1,069 to 1,209 s each on 16 vCPUs (Intel Xeon)."]}